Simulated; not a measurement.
{"material": "amorphous SiO₂/largely crystalline HfO₂ with an oxide layer of 50% Dy and 50% Sn", "family": "dipole layers between amorphous silica and largely crystalline hafnia", "design": {"dopant": "Sn", "codopant": "Dy", "share": 50}, "added_cations_1e14_per_cm2": {"Dy": 3.63, "Sn": 3.63}, "method": "Learned potentials made this structure. NEP89 quenched the two films, and PET-MAD relaxed them, and then, with every mass set to 25 u, melted the middle of the stack at 5000 K, held it at 3200 K for 4.5 ps, cooled it to 1400 K in 9 ps and then to 100 K, and relaxed it. r²SCAN in our DFT code at 500 eV (PAW, Γ point, dipole correction) then relaxed it for up to 12 steps, towards 0.12 eV/Å. Atoms tagged 0 stayed where the potentials put them, and those tagged 2 moved as one body. The undoped stacks' and crystalline oxides' values were calculated beforehand in our DFT code, with the same PAW files. A threshold shift is the vacuum step of a blank, which is the same stack with a layer of HfO₂, less this stack's. The learned potential is poor for open 4f shells, so it melted Y in place of Dy, and only the DFT relaxation tells the two apart. There Dy is trivalent, with its 4f electrons held in the core, so their levels are left out of the gap.", "check_against_measurements": "This method missed its check: for six elements, differences between mean shifts were 0.32 V off, where 0.25 was allowed and predicting no change gives 0.44. That supports a large change's direction, and not its size. The other quantities are unchecked. Measured with Dy alone, in other stacks: about −0.25 V from a 1 nm cap, of which an unknown share reached the interface (Van Elshocht et al., Journal of Vacuum Science and Technology B 27, 209, 2009). No measured shift was compared for Sn.", "limits": "There is no silicon channel, gate metal or fixed charge, and the layer was put at the interface by hand. The potentials have no explicit long-range electrostatics. PET-MAD's energies favour large dipoles more than r²SCAN's do, so it probably exaggerates differences between layers. The slab's free faces can set its gap. The melt's height is fixed by an assumed volume for each oxide, which the added thickness mostly repeats.", "note": "This is one small glass. Its step scatters from glass to glass by 0.6 to 1.2 V, depending on the layer, so only the mean of many is a prediction. A state's shares are as our DFT code divides it among the atoms, and another division would give other shares.", "caution": "Some of these results are doubtful; see the notes after them.", "zero_of_the_shifts": "The blank only adds HfO₂ to HfO₂, which should shift nothing, yet its vacuum step lies 0.26 ± 0.05 V from that of the stack with no layer, for an unknown cause. So the zero of these shifts is unsure by about that much, and those from the blank were mostly more negative than the measured ones. This layer's mean shift is negative from the blank and positive from the stack with no layer, so the calculation doesn't show which way it moves a threshold.", "threshold_shift_of_all_cells_V": {"mean": -0.231, "standard_error": 0.069, "cells": 121, "mean_from_the_stack_with_no_layer": 0.03}, "r2SCAN": {"vacuum_step_hafnia_less_silica_eV": -1.808, "slab_gap_eV": 3.326, "highest_filled_state_shares": {"Si": 0.02, "O": 0.96, "Hf": 0.01, "Sn": 0.0, "Dy": 0.01}, "lowest_empty_state_shares": {"Si": 0.01, "O": 0.59, "Hf": 0.05, "Sn": 0.33, "Dy": 0.02}, "threshold_shift_V": 0.025, "largest_force_left_eV_per_angstrom": 0.066, "dopants": {"Dy": {"effective_coordination_number": 5.31, "oxygen_bond_angstrom": 2.276, "share_of_its_oxygens_on_Si": 0.4, "share_of_its_oxygens_on_Hf": 0.6}, "Sn": {"effective_coordination_number": 4.89, "oxygen_bond_angstrom": 2.032, "share_of_its_oxygens_on_Si": 0.19, "share_of_its_oxygens_on_Hf": 0.75}}, "Si_O_Si_bridges": 40, "oxygens_on_one_Si": 16, "O_O_bonds": 0}, "structure_from_the_learned_potentials": {"cell_angstrom": [10.5, 10.5, 29.0], "elements": "Si Si Si O O Si O Si O O O O O Si O Si O Si O O O Si O O Si O O O O O Si Si Si O Si Si O Si O O O O Si O Si O O O O O Si Si O O O Si Si O O O Si O O Si O O O O O O O O O O Hf O Hf Hf Hf O O Hf O O O O O O Hf Hf O Hf Hf O O Hf Hf O O Hf Hf Hf O O O Hf O Hf O Hf Hf O O O O O Hf O O Hf O O O O O O O O O O Hf O O O O O Hf O O Hf O O O Hf O O O O Sn Dy Dy O Dy O O Sn O Dy O O O Sn O O O Sn", "tags": "0111111110000101010111011111001000110011111001111100000000010000100101112111222211211221122121221212212121112212111211221111212112112221212222211111111111111111111111", "positions_angstrom": [[6.223, 4.49, 6.528], [6.301, 4.499, 9.667], [8.588, 2.753, 10.963], [2.822, 2.826, 11.315], [8.063, 8.575, 18.796], [1.248, 5.43, 10.97], [0.992, 4.721, 9.547], [4.382, 9.907, 19.119], [0.858, 4.815, 12.376], [4.187, 0.811, 5.878], [7.568, 8.087, 5.979], [6.368, 3.982, 8.056], [7.666, 4.291, 5.78], [9.891, 2.735, 13.748], [9.73, 7.758, 7.46], [3.028, 1.207, 11.284], [4.166, 2.169, 8.072], [7.739, 0.771, 12.936], [9.373, 4.705, 7.715], [7.99, 1.288, 11.405], [3.321, 0.698, 12.771], [3.192, 10.064, 13.945], [4.89, 8.663, 6.333], [2.97, 9.526, 18.419], [9.948, 7.69, 11.76], [6.491, 6.073, 10.1], [10.183, 7.354, 13.339], [6.559, 8.94, 10.519], [3.679, 10.112, 8.171], [10.27, 10.38, 7.188], [6.924, 9.408, 8.994], [9.988, 9.17, 8.202], [6.169, 7.696, 6.788], [6.127, 0.39, 8.353], [6.83, 7.374, 11.066], [3.775, 4.132, 11.428], [9.416, 6.224, 5.431], [9.2, 7.764, 5.926], [9.545, 2.936, 9.697], [2.907, 5.53, 11.08], [4.385, 8.964, 13.834], [0.006, 9.185, 11.359], [1.399, 9.38, 10.418], [8.571, 9.499, 8.879], [10.389, 3.931, 8.727], [8.428, 7.331, 11.365], [7.34, 3.701, 10.605], [8.812, 1.484, 14.02], [0.436, 6.806, 10.814], [1.749, 0.481, 10.602], [9.216, 4.729, 6.084], [3.746, 9.859, 6.551], [6.428, 7.874, 8.412], [5.076, 3.48, 5.923], [2.205, 9.547, 6.01], [0.645, 10.102, 5.855], [0.906, 2.618, 6.185], [0.977, 9.071, 8.822], [0.717, 1.18, 5.383], [4.853, 4.061, 10.245], [3.995, 2.358, 6.451], [5.842, 6.102, 6.49], [2.51, 2.918, 6.059], [4.596, 0.791, 8.834], [4.376, 0.91, 10.406], [0.59, 2.769, 7.805], [10.373, 3.712, 5.508], [2.638, 8.528, 10.966], [10.183, 8.895, 5.16], [9.493, 3.13, 12.229], [4.35, 4.35, 12.931], [3.999, 2.723, 15.482], [9.672, 4.882, 22.018], [6.334, 4.126, 18.184], [0.558, 5.652, 14.189], [0.166, 6.577, 15.943], [0.923, 0.747, 22.311], [6.172, 8.656, 23.408], [2.668, 3.409, 23.41], [6.172, 10.129, 22.019], [4.405, 6.234, 20.204], [8.228, 4.885, 18.825], [6.171, 2.157, 21.826], [2.256, 1.572, 17.819], [9.5, 0.612, 18.25], [4.42, 2.112, 23.783], [0.922, 2.117, 23.784], [6.754, 1.575, 17.806], [9.492, 2.036, 19.716], [9.672, 3.411, 23.411], [2.673, 10.132, 22.025], [9.904, 7.828, 19.739], [6.169, 3.408, 23.41], [6.003, 6.569, 18.15], [0.922, 7.365, 23.784], [9.675, 8.66, 23.412], [6.298, 2.373, 19.593], [2.672, 2.16, 21.825], [9.818, 4.105, 14.567], [4.422, 0.746, 22.31], [4.419, 5.994, 22.304], [0.931, 10.294, 18.188], [6.175, 7.406, 21.821], [4.434, 8.73, 20.246], [7.918, 2.113, 23.782], [9.032, 7.326, 16.692], [5.797, 9.535, 18.429], [2.759, 2.382, 19.605], [7.923, 7.363, 23.777], [0.921, 5.999, 22.308], [6.275, 7.73, 19.646], [0.918, 4.56, 23.837], [9.972, 3.703, 18.669], [4.385, 0.879, 19.872], [8.647, 9.224, 15.987], [4.42, 4.554, 23.832], [2.059, 1.816, 15.793], [0.971, 6.409, 20.154], [9.678, 2.162, 21.827], [2.672, 8.658, 23.41], [5.911, 7.307, 12.399], [7.919, 3.411, 20.142], [9.653, 6.348, 18.427], [4.548, 3.401, 19.808], [7.92, 4.555, 23.833], [7.869, 6.369, 20.216], [9.674, 10.132, 22.024], [0.006, 8.545, 17.804], [8.398, 5.225, 16.828], [6.171, 4.879, 22.018], [2.613, 7.689, 19.741], [2.527, 4.075, 18.67], [4.423, 7.361, 23.777], [2.67, 7.409, 21.824], [9.682, 7.411, 21.824], [6.228, 1.014, 13.449], [7.92, 5.994, 22.306], [0.936, 1.278, 20.051], [2.669, 4.882, 22.022], [7.922, 0.744, 22.311], [4.424, 9.802, 23.835], [7.92, 9.804, 23.836], [0.924, 9.808, 23.84], [4.397, 5.139, 18.545], [6.636, 3.45, 15.073], [8.183, 9.724, 13.171], [7.222, 6.967, 15.451], [4.618, 5.368, 16.269], [6.595, 5.122, 16.11], [6.568, 8.741, 14.314], [10.287, 9.982, 14.38], [1.776, 9.325, 13.818], [1.001, 5.258, 17.716], [0.757, 1.887, 14.121], [0.996, 9.031, 20.017], [3.559, 4.58, 14.777], [3.419, 0.399, 15.311], [3.626, 7.405, 12.457], [6.364, 10.407, 15.871], [1.792, 4.091, 15.685], [0.802, 0.232, 16.196], [7.64, 10.281, 17.562], [7.803, 0.909, 20.222], [2.832, 6.548, 18.122], [2.578, 6.192, 14.073], [5.737, 1.701, 15.3]]}, "structure_after_r2SCAN": {"cell_angstrom": [10.5, 10.5, 29.0], "elements": "Si Si Si O O Si O Si O O O O O Si O Si O Si O O O Si O O Si O O O O O Si Si Si O Si Si O Si O O O O Si O Si O O O O O Si Si O O O Si Si O O O Si O O Si O O O O O O O O O O Hf O Hf Hf Hf O O Hf O O O O O O Hf Hf O Hf Hf O O Hf Hf O O Hf Hf Hf O O O Hf O Hf O Hf Hf O O O O O Hf O O Hf O O O O O O O O O O Hf O O O O O Hf O O Hf O O O Hf O O O O Sn Dy Dy O Dy O O Sn O Dy O O O Sn O O O Sn", "tags": "0111111110000101010111011111001000110011111001111100000000010000100101112111222211211221122121221212212121112212111211221111212112112221212222211111111111111111111111", "positions_angstrom": [[6.223, 4.49, 6.528], [6.248, 4.543, 9.632], [8.522, 2.813, 10.911], [2.83, 2.888, 11.344], [7.916, 8.777, 18.625], [1.196, 5.502, 10.921], [0.975, 4.756, 9.522], [4.24, 10.132, 18.968], [0.791, 4.883, 12.328], [4.187, 0.811, 5.878], [7.568, 8.087, 5.979], [6.368, 3.982, 8.056], [7.666, 4.291, 5.78], [9.769, 2.852, 13.689], [9.73, 7.758, 7.46], [3.018, 1.264, 11.268], [4.166, 2.169, 8.072], [7.666, 0.857, 12.834], [9.373, 4.705, 7.715], [8.007, 1.316, 11.311], [3.27, 0.741, 12.756], [3.103, 10.112, 13.932], [4.89, 8.663, 6.333], [2.828, 9.745, 18.274], [9.903, 7.774, 11.687], [6.438, 6.106, 10.1], [10.092, 7.45, 13.268], [6.511, 8.991, 10.491], [3.679, 10.112, 8.171], [10.27, 10.38, 7.188], [6.921, 9.425, 8.972], [9.988, 9.17, 8.202], [6.169, 7.696, 6.788], [6.127, 0.39, 8.353], [6.798, 7.428, 11.026], [3.732, 4.232, 11.361], [9.416, 6.224, 5.431], [9.2, 7.764, 5.926], [9.534, 2.966, 9.698], [2.844, 5.61, 11.006], [4.29, 9.006, 13.815], [-0.023, 9.268, 11.318], [1.387, 9.452, 10.397], [8.571, 9.499, 8.879], [10.389, 3.931, 8.727], [8.401, 7.394, 11.26], [7.255, 3.719, 10.566], [8.723, 1.564, 13.944], [0.398, 6.88, 10.759], [1.741, 0.555, 10.558], [9.216, 4.729, 6.084], [3.746, 9.859, 6.551], [6.428, 7.874, 8.412], [5.076, 3.48, 5.923], [2.205, 9.547, 6.01], [0.645, 10.102, 5.855], [0.906, 2.618, 6.185], [0.977, 9.071, 8.822], [0.717, 1.18, 5.383], [4.777, 4.134, 10.16], [3.995, 2.358, 6.451], [5.842, 6.102, 6.49], [2.51, 2.918, 6.059], [4.596, 0.791, 8.834], [4.367, 0.942, 10.406], [0.59, 2.769, 7.805], [10.373, 3.712, 5.508], [2.616, 8.608, 10.973], [10.183, 8.895, 5.16], [9.311, 3.303, 12.212], [4.32, 4.602, 12.832], [3.851, 2.823, 15.159], [9.512, 5.14, 21.862], [6.217, 4.348, 18.058], [0.46, 5.744, 14.124], [0.033, 6.729, 15.832], [0.763, 1.005, 22.155], [6.012, 8.913, 23.252], [2.508, 3.667, 23.254], [6.012, 10.387, 21.862], [4.244, 6.476, 20.052], [8.116, 5.088, 18.721], [6.011, 2.415, 21.669], [2.114, 1.788, 17.663], [9.355, 0.816, 18.09], [4.26, 2.37, 23.627], [0.761, 2.375, 23.627], [6.631, 1.776, 17.654], [9.349, 2.242, 19.563], [9.511, 3.669, 23.254], [2.513, 10.39, 21.868], [9.762, 8.068, 19.586], [6.008, 3.666, 23.254], [5.807, 6.806, 17.988], [0.762, 7.623, 23.628], [9.514, 8.918, 23.256], [6.151, 2.589, 19.424], [2.512, 2.417, 21.668], [9.708, 4.205, 14.542], [4.261, 1.003, 22.154], [4.259, 6.252, 22.147], [0.792, 10.502, 18.036], [6.014, 7.664, 21.665], [4.282, 8.967, 20.104], [7.757, 2.37, 23.625], [8.892, 7.477, 16.562], [5.661, 9.757, 18.292], [2.61, 2.598, 19.452], [7.762, 7.62, 23.621], [0.761, 6.257, 22.151], [6.11, 7.947, 19.483], [0.757, 4.817, 23.68], [9.857, 3.92, 18.568], [4.241, 1.106, 19.708], [8.503, 9.359, 15.847], [4.26, 4.812, 23.675], [1.943, 1.95, 15.631], [0.827, 6.647, 19.995], [9.517, 2.42, 21.67], [2.512, 8.916, 23.254], [5.903, 7.391, 12.377], [7.776, 3.608, 20.004], [9.514, 6.554, 18.31], [4.405, 3.618, 19.635], [7.76, 4.813, 23.676], [7.693, 6.593, 20.063], [9.514, 10.39, 21.867], [-0.118, 8.735, 17.668], [8.283, 5.384, 16.726], [6.01, 5.137, 21.862], [2.466, 7.922, 19.578], [2.376, 4.291, 18.55], [4.263, 7.618, 23.62], [2.51, 7.667, 21.667], [9.522, 7.669, 21.668], [6.148, 1.186, 13.269], [7.76, 6.252, 22.149], [0.784, 1.5, 19.903], [2.508, 5.14, 21.865], [7.761, 1.002, 22.154], [4.264, 10.06, 23.679], [7.76, 10.062, 23.68], [0.764, 10.066, 23.684], [4.241, 5.36, 18.405], [6.544, 3.565, 14.986], [8.073, 9.81, 13.083], [7.096, 7.068, 15.341], [4.494, 5.436, 16.163], [6.481, 5.232, 16.016], [6.476, 8.831, 14.231], [10.175, 10.063, 14.265], [1.671, 9.422, 13.806], [0.856, 5.47, 17.607], [0.664, 2.033, 13.978], [0.844, 9.271, 19.875], [3.437, 4.723, 14.649], [3.319, 0.484, 15.287], [3.636, 7.438, 12.388], [6.27, 10.577, 15.711], [1.68, 4.249, 15.574], [0.662, 0.399, 16.053], [7.51, 10.479, 17.408], [7.653, 1.124, 20.067], [2.684, 6.762, 17.972], [2.467, 6.336, 13.982], [5.613, 1.838, 15.1]]}, "notes_on_the_results": {"known_limit": "Where our DFT code holds a lanthanide's 4f shell in the core, it uses pslibrary's PAW files with an added f projector. That projector was set by agreement with VASP, so a repeat in VASP isn't wholly independent. "}, "run_times": ["melt and quench of 2 cells with the learned potential PET-MAD, 64 runs (166 atoms): 2,540 to 7,335 s each on 4 vCPUs (AMD EPYC, Intel Xeon).", "r²SCAN relaxation in our DFT code, 127 runs (166 atoms): 110 to 2,167 s each on 16 vCPUs (AMD EPYC, Intel Xeon).", "HSE06 single point in our DFT code, 3 runs (166 atoms): 571 to 743 s each on 16 vCPUs (AMD EPYC)."]}